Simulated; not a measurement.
{"formula": "Cs3CaCd2Br9", "space_group": "P-3m1", "property": "Bader charges", "method": {"name": "r²SCAN+rVV10, with Bader's analysis of the density", "program": "our DFT code", "known_error": "In our tests on over 100 crystals, our DFT code's and VASP's mean charges of an element differed by 0.01 e in the median, and by about 0.3 e at most, in perchlorates, where our DFT code's match a calculation with all the electrons."}, "notes": ["Sites are numbered by element in the order of the structure's list, and are given only where an element's atoms differ by 0.05 e or more.", "A Bader charge is not an oxidation state: in a salt it's usually smaller, and in an alloy it also counts how the atoms share the space.", "Our own script averages the atoms' charges, and gives any maximum of the density on a bond between two like atoms of a non-metal or metalloid to those atoms.", "The remaining notes are on the crystal's structure and ground state.", "The gap of a halide in r²SCAN+rVV10 is typically 25 to 35% too narrow, by our tests."], "structure": {"cell": {"a": 7.843, "c": 9.61}, "sites": [["Cs", "1a", 0, 0, 0], ["Cs", "2d", "1/3", "2/3", 0.3303], ["Ca", "1b", 0, 0, 0.5], ["Cd", "2d", "1/3", "2/3", 0.8366], ["Br", "3e", 0.5, 0, 0], ["Br", "6i", 0.1695, 0.8305, 0.6706]], "relaxed_in": "r²SCAN+rVV10", "starting_structure": "a calculated one from the Alexandria database"}, "values": {"mean_charges_e": {"Cs": 0.87, "Ca": 1.54, "Cd": 1.12, "Br": -0.71}, "charges_of_unlike_sites_e": {"Br1": -0.66, "Br2": -0.73}, "mean_basin_volumes_Å3": {"Cs": 39.8, "Ca": 13.2, "Cd": 16.4, "Br": 38.5}}, "ground_state": {"method": "r²SCAN+rVV10", "program": "our DFT code", "energy_above_hull_meV_per_atom": 13, "magnetic_order": "none"}, "run_times": {"this_property": ["Our DFT code, r²SCAN+rVV10 single point with Bader charges (15 atoms, 100 k-points): 50 s on 4 vCPUs (Intel Xeon)."]}}